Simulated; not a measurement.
{"formula": "LaY7O12", "space_group": "C2/c", "property": "point defect", "of": {"defect": "interstitial Y"}, "method": {"name": "DD-RSH-CAM supercell at one k-point, with the atoms held where r²SCAN left them after a search in PBEsol, and corrected for its size", "program": "VASP 6.6.1, with our DFT code for the band gap and the permittivities, and pydefect 0.10.1 for the correction", "known_error": "This sort of defect wasn't checked systematically, but donors' levels deeper than 0.1 eV were 0.4 eV from measured ones on average, and anion vacancies' 0.2 eV."}, "notes": ["Charges from +3 to −3 were calculated, in a supercell of 80 atoms whose images lie 10.7 Å apart. There, at one mean-value k-point, away from Γ, VASP relaxed 22 defect structures with PBEsol, and then, with r²SCAN, the best at each charge that the defect held. A relaxation stops, often at its first step in the second functional, once it is predicted to gain under 4 meV more in the first or 8 meV in the second, and that gain is counted. One that runs out of steps may have up to 50 meV left. The size correction (after Kumagai and Oba) uses a static permittivity of 13.7 to 13.8 by axis.", "Each charge's spin was chosen in PBEsol, at a k-point that splits degenerate levels, so a higher one may be the true one. Only its likeliest places were calculated, so a lower one may have been missed. Only the nearest neighbours are listed, so longer bonds may be left out.", "In our tests on nine oxides of Zn, Cd or main-group metals, DD-RSH-CAM's gap was always wider than the measured one, by 0.7 eV on average. So this gap may be too wide, and levels may lie nearer one edge or both than is given.", "The remaining notes are on the crystal's structure and ground state.", "The gap in r²SCAN is typically 20 to 30% too narrow, by our tests."], "caution": "Some of these results are doubtful; see the notes after them.", "values": {"host_band_gap_eV": 6.92, "stable_charges": [3, 1, -1, -2, -3], "further_charges_may_be_stable": true, "transition_levels": [{"charges": "+3/+1", "above_valence_band_eV": 5.42, "below_conduction_band_eV": 1.5}, {"charges": "+1/-1", "above_valence_band_eV": 5.86, "below_conduction_band_eV": 1.06}, {"charges": "-1/-2", "above_valence_band_eV": 6.09, "below_conduction_band_eV": 0.83}, {"charges": "-2/-3", "above_valence_band_eV": 6.54, "below_conduction_band_eV": 0.38}]}, "structure": {"cell": {"a": 15.083, "b": 10.706, "c": 10.697, "beta": 134.75}, "sites": [["La", "4a", 0, 0, 0], ["Y", "4b", 0, 0.5, 0], ["Y", "4e", 0, 0.2235, 0.25], ["Y", "4e", 0, 0.7151, 0.25], ["Y", "8f", 0.2194, 0.2513, 0.721], ["Y", "8f", 0.2463, 0.4982, 0.5269], ["O", "8f", 0.0967, 0.3718, 0.4577], ["O", "8f", 0.1067, 0.1333, 0.7555], ["O", "8f", 0.1278, 0.3584, 0.0296], ["O", "8f", 0.1333, 0.1453, 0.2381], ["O", "8f", 0.1407, 0.404, 0.7699], ["O", "8f", 0.1463, 0.107, 0.5146]], "relaxed_in": "r²SCAN", "starting_structure": "an ordered model of a disordered alloy, made by putting other elements into a structure from the Materials Project or the Crystallography Open Database and relaxing it with the learned potential PET-OMat"}, "ground_state": {"method": "r²SCAN", "program": "our DFT code", "energy_above_hull_meV_per_atom": 13, "magnetic_order": "none"}, "notes_on_the_results": {"notes": ["VASP then ran DD-RSH-CAM on seven of the defect's structures and on the perfect cell, with the atoms held. Those are the states that were stable in r²SCAN or might become so, and the hybrid hasn't tested any other charge. The valence-band top is the perfect cell's highest level, moved by r²SCAN's step from its k-point to the true top, and the gap of 6.9 eV is DD-RSH-CAM's by our DFT code. DD-RSH-CAM's share of exact exchange falls from 100% at short range to 26% at long range, which is the inverse of the crystal's electronic permittivity, and is half way between at 0.3 Å.", "As the Fermi level rises through the gap, the defect's charge goes from +3 to +1, then −1, then −2, then −3. (+3/+1) lies 5.42 eV above the valence-band top and 1.50 eV below the conduction-band bottom. It takes more than one electron at once, but there the charge +2 lies 0.00 eV higher, so near that a negative U isn't shown. (+1/−1) lies 5.86 eV above the valence-band top and 1.06 eV below the conduction-band bottom. It takes more than one electron at once (negative U), and there the charge 0 lies 0.12 eV higher. (−1/−2) lies 6.09 eV above the valence-band top and 0.83 eV below the conduction-band bottom. (−2/−3) lies 6.54 eV above the valence-band top and 0.38 eV below the conduction-band bottom.", "Counting from the valence-band top, the study from r²SCAN's energies, in HSE06's gap of 5.6 eV, has (+3/+2) at 3.89 eV; (+2/+1) at 4.40 eV; (+1/−1) at 4.79 eV; (−1/−2) at 5.10 eV; (−2/−3) at 5.44 eV. That puts (+3/+2) 1.68 eV, (+2/+1) 1.17 eV, (+1/−1) 0.78 eV, (−1/−2) 0.47 eV and (−2/−3) 0.13 eV below HSE06's conduction-band bottom.", "At a charge of +3, it has 6 O at 2.20 to 2.25 Å. At a charge of +1, with two unpaired electrons and 53% of the atoms' spin on one La and two Y, it has 6 O at 2.20 to 2.47 Å, and one La atom has moved 0.8 Å away from it. At a charge of −1, with two unpaired electrons and 53% of the atoms' spin on one La and six Y, it has 6 O at 2.26 to 2.32 Å, and one La atom has moved 0.7 Å away from it. At a charge of −2, with one unpaired electron and 41% of the atoms' spin on three Y, it has 6 O at 2.22 to 2.28 Å. At a charge of −3, with two unpaired electrons and 52% of the atoms' spin on four Y, it has 6 O at 2.22 to 2.30 Å.", "Much of the conduction-band bottom lies on La, whose 4f levels r²SCAN misplaces, so the defect's levels are less sure than usual."]}, "run_times": {"this_property": ["Our DFT code, r²SCAN DFPT permittivity and Born charges with their ground state (40 atoms, 24 k-points, further k-points of its own for the field's response): 39 s on 16 vCPUs (AMD EPYC).", "Our DFT code, RPA@r²SCAN dielectric matrix at one q-point with its ground state (40 atoms, 1 k-point, 2,559 empty bands, 100 eV screening cutoff): 77 s on 16 vCPUs (AMD EPYC).", "Our DFT code, DD-RSH-CAM single point (40 atoms, 2×2×2 k-mesh): 3.0 min on 16 vCPUs (AMD EPYC).", "Our DFT code, DD-RSH-CAM's screened stand-in single point with band energies (40 atoms, 2×2×2 k-mesh, bands at 3 k-points): 4.9 min on 16 vCPUs (AMD EPYC).", "Our DFT code, r²SCAN single point (40 atoms, 24 k-points): 9 s on 16 vCPUs (AMD EPYC).", "Our DFT code, HSE06 single point with band energies (40 atoms, 2×2×2 k-mesh, bands at 3 k-points): 4.6 min on 16 vCPUs (AMD EPYC).", "Our DFT code, r²SCAN single point with band energies (40 atoms, 32 k-points, bands at 4 k-points): 17 s on 16 vCPUs (AMD EPYC).", "Our DFT code, r²SCAN DFPT Γ-point phonons, permittivity and Born charges with their ground state (40 atoms, 24 k-points, further k-points of its own for the field's response): 3.0 min on 16 vCPUs (AMD EPYC).", "pydefect, finite-size charge corrections, 32 runs: 2 to 3 s each on 4 vCPUs, summing to 76 s.", "Its runs, timed or not, include those on the perfect crystal, and the semilocal search for the defect's structures."]}}